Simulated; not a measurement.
{"formula": "PaFeNiH6", "space_group": "P-6m2", "property": "relaxed structure and formation energy", "method": {"name": "r²SCAN", "program": "dft", "known_error": "On compounds of Pa to Cm in our tests, with or without rVV10, it missed over 50 measured formation enthalpies by 0.07 to 0.08 eV per atom and 147 volumes by 2.2% on average. Its competing phases and elements may have used any of our builds. Put on one zero, their energies agreed within 0.13 meV per atom in nine of ten, but about one magnetic run in fifty ended in another state."}, "notes": ["A learned potential took the relaxation's first steps, and DFT finished it. No distortion of lower symmetry was looked for, except any that an order of spins or orbitals brings, so the crystal may be unstable against one.", "The values with spin–orbit coupling rest on a further run, with no atom moved and the spins started along c. All the others leave it out. With Pa to Cm we haven't tested the coupling's effect on the formation energy against measurement, and it can differ much between functionals and between programs.", "The hull is built from a list of measured and predicted phases of these elements, in the same method. Most of those were relaxed by a learned potential and then loosely by DFT, which in a few left the potential's cell as it was.", "In our tests the cohesive energies of 22 transition metals missed by 0.4 eV per atom on average, and a compound carries its elements' errors in proportion.", "In our tests the cohesive energies of Th to Cm missed by up to 1 eV per atom.", "The states at the Fermi level are averaged over about 0.1 eV.", "The formation energy leaves out zero-point energy, which matters with so much hydrogen.", "Our list of phases has no other structure of this formula, so none was compared.", "Few compounds of Pa have been made, so a missing competing phase is likelier than usual.", "A partly filled 5f shell has several states in r²SCAN, and a calculation can end in one that is up to 0.1 eV per atom above the lowest, with another gap and another ranking of the magnetic orders. In our tests, r²SCAN's volumes for metals with moments on uranium, plutonium or americium ran from 6% too small to 15% too large.", "Protactinium has no stable isotope, so this crystal is radioactive.", "r²SCAN can give a metal moments that are too large, or that the real one lacks, and can choose the wrong order."], "caution": "Some of these results are doubtful; see the notes after them.", "values": {"formation_energy_eV_per_atom": -0.229, "energy_above_hull_meV_per_atom": 51, "cohesive_energy_eV_per_atom": 3.53, "band_gap_eV": 0.0, "states_at_fermi_level_per_eV_per_atom": 0.26, "unenhanced_sommerfeld_coefficient_mJ_per_K2_per_mol_of_atoms": 0.62, "density_g_per_cm3": 8.64, "volume_Å3_per_atom": 7.51, "magnetic_order": "ferrimagnetic", "kind_of_order_is_decided_in_this_method": true, "net_moment_μB_per_formula_unit": 0.47, "formation_energy_with_spin_orbit_eV_per_atom": -0.231, "band_gap_with_spin_orbit_eV": 0.0, "states_at_fermi_level_with_spin_orbit_per_eV_per_atom": 0.32, "dimensions_of_bonding": 3, "is_polar": false, "nearest_neighbours_Å": {"Fe–H": 1.64, "Ni–H": 1.66, "Pa–H": 2.39}, "neighbours": {"Pa": "12 H at 2.39 Å, 6 Fe at 3.25 Å and 6 Ni at 3.25 Å", "Fe": "6 H at 1.64 Å, 3 Ni at 2.51 Å and 6 Pa at 3.25 Å [FeH₆ trigonal prism]", "Ni": "6 H at 1.66 Å, 3 Fe at 2.51 Å and 6 Pa at 3.25 Å [NiH₆ trigonal prism]", "H": "1 Fe at 1.64 Å, 1 Ni at 1.66 Å and 2 Pa at 2.39 Å"}, "lowest_mixture_of_other_formulas": [{"formula": "PaFeH6", "space_group": "R-3m", "share_of_atoms": 0.471, "formation_energy_eV_per_atom": -0.288, "structure_is_by_analogy": true}, {"formula": "PaNi2H6", "space_group": "P6/mmm", "share_of_atoms": 0.471, "formation_energy_eV_per_atom": -0.301, "structure_is_from": "Alexandria"}, {"formula": "Fe8Ni", "space_group": "I4/mmm", "share_of_atoms": 0.059, "formation_energy_eV_per_atom": -0.044, "structure_is_from": "Alexandria"}], "energy_above_that_mixture_meV_per_atom": 51}, "structure": {"cell": {"a": 4.34, "c": 4.144}, "sites": [["Pa", "1a", 0, 0, 0], ["Fe", "1d", "1/3", "2/3", 0.5], ["Ni", "1f", "2/3", "1/3", 0.5], ["H", "6n", 0.499, 0.501, 0.2406]], "relaxed_in": "r²SCAN", "before_relaxation": {"source": "a calculated one from the Alexandria database", "space_group": "P-6m2", "cell": {"a": 4.346, "c": 4.091}, "sites": [["Pa", "1a", 0, 0, 0], ["Fe", "1d", "1/3", "2/3", 0.5], ["Ni", "1f", "2/3", "1/3", 0.5], ["H", "6n", 0.4965, 0.5035, 0.2348]]}}, "notes_on_the_results": {"notes": ["Through its 12 H, Pa shares edges with 6 Pa, 6 Fe and 6 Ni. Through its 6 H, Fe shares edges with 6 Pa and 3 Ni. Through its 6 H, Ni shares edges with 6 Pa and 3 Fe.", "The formation energy is relative to tetragonal Pa, ferromagnetic bcc Fe, ferromagnetic fcc Ni and H₂ molecules.", "The moments on protactinium are the spins alone, without the orbital moment, which opposes the spin and is usually as large or larger. The real moments on protactinium, and their order, may be quite different, and in many such metals they vanish.", "Its electrons could fill whole bands, but these overlap the next by at least 1.07 eV. DFT can miss strong correlation in the 5f bands of protactinium, so the real states at the Fermi level may be quite different."]}, "run_times": {"relaxation_and_ground_state": ["The learned potential PET-OMat, first guess at the structure, which DFT may not use (9 atoms): 6 s on 4 vCPUs (AMD EPYC).", "r²SCAN single point, 3 runs (9 atoms, spin-polarised): from 38 s (162 k-points) to 59 s (810 k-points, light settings) on 4 vCPUs (Intel Xeon), summing to 2.4 min.", "r²SCAN relaxation, 2 runs (spin-polarised): 11 s (9 atoms, 9×9×9 k-mesh, 6 steps) and 33 s (18 atoms, 288 k-points, 7 steps) on 16 vCPUs (Intel Xeon).", "r²SCAN single point, 10 runs (9 atoms): from 9 s (810 k-points, light settings) to 32 s (12×12×12 k-mesh, spin-polarised) on 4 vCPUs (Intel Xeon), summing to 3.0 min.", "r²SCAN single point, 11 runs (18 atoms, spin-polarised): from 10 s (405 k-points, light settings) to 53 s (720 k-points) on 16 vCPUs (Intel Xeon), summing to 4.4 min.", "r²SCAN single point with band energies (9 atoms, 12×12×12 k-mesh, bands at 255 k-points, spin-polarised): 28 s on 16 vCPUs (Intel Xeon).", "r²SCAN single point with density of states (9 atoms, 7×7×7 k-mesh, 14×14×14 k-mesh for the density of states, spin-polarised): 8 s on 16 vCPUs (Intel Xeon).", "r²SCAN+SOC single point with density of states (9 atoms, 7×7×7 k-mesh, 14×14×14 k-mesh for the density of states): 25 s on 16 vCPUs (Intel Xeon).", "Together these used 2.0 vCPU-hours."]}}